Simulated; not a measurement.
{"formula": "Li2NpBr6", "space_group": "P-31c", "property": "magnetic ground state among collinear orders", "method": {"name": "r²SCAN+rVV10", "program": "dft", "known_error": "On compounds of Ce, Yb and the actinides in our tests, it told rightly whether a magnet has a net moment or is an antiferromagnet in 29 of 41, and gave moments to 30 of 43 that have no magnetic order."}, "notes": ["The moments are spins alone, and a site's is that within a sphere whose radius is about 0.4 of its atom's shortest bond.", "The values with spin–orbit coupling rest on a further run, with no atom moved and the spins started along c. All the others leave it out. A small change in an actinide's spin doesn't show that the coupling matters little.", "A partly filled 5f shell has several states in r²SCAN, and a calculation can end in one that is up to 0.1 eV per atom above the lowest, with another gap and another ranking of the magnetic orders.", "The moments on neptunium are the spins alone, without the orbital moment, which opposes the spin and is usually as large or larger. The real moments on neptunium, and their order, may be quite different, or they may vanish.", "The fillings of the 5f orbitals in these states weren't compared, so some of the difference between them may not be a coupling of the spins.", "r²SCAN puts the filled 5f levels of neptunium too high and the empty ones too low, so the real gap may be much wider than r²SCAN's, as it was by 1.5 to 2 eV in our tests of three dioxides.", "With spin–orbit coupling a gap in r²SCAN+rVV10 is usually too narrow, so it needn't be nearer the real one than the gap without."], "caution": "Some of these results are doubtful; see the notes after them.", "values": {"magnetic_order": "antiferromagnetic", "kind_of_order_is_decided_in_this_method": true, "net_moment_μB_per_formula_unit": 0.0, "site_moments_μB": {"Np": [2.97, -2.97]}, "with_spin_orbit": {"sizes_of_spin_moments_μB": {"Np": 2.82}}, "without_it_on_the_same_k_points": {"sizes_of_spin_moments_μB": {"Np": 2.97}}, "list_of_orders": [{"order": "the ground state's order (spins opposed in none of the Np–Np pairs at 6.79 Å and half at 7.45 Å)", "energy_meV_per_magnetic_atom": -193}, {"order": "parallel spins", "energy_meV_per_magnetic_atom": 0}, {"order": "spins opposed in 2/3 of the Np–Np pairs at 6.79 Å and 1/3 at 7.45 Å", "energy_meV_per_magnetic_atom": 0.1}, {"order": "spins opposed in 2/3 of the Np–Np pairs at 6.79 Å and half at 7.45 Å", "energy_meV_per_magnetic_atom": 0.2}]}, "structure": {"cell": {"a": 6.819, "c": 12.576}, "sites": [["Li", "2a", 0, 0, 0.25], ["Li", "2c", "1/3", "2/3", 0.25], ["Np", "2d", "2/3", "1/3", 0.25], ["Br", "12i", -0.0026, 0.3305, 0.627]], "relaxed_in": "r²SCAN+rVV10", "starting_structure": "a guess, made by putting other elements into another crystal's structure, and relaxing or resizing it with learned potentials"}, "ground_state": {"method": "r²SCAN+rVV10", "program": "dft", "energy_above_hull_meV_per_atom": 0}, "notes_on_the_results": {"notes": ["By their coarse meshes of k-points, the list's energies can be several meV off.", "Spins are parallel out to 6.82 Å, and opposed in half of the Np–Np pairs at 7.42 Å and in half at 10.08 Å. The spins form (001) layers 6.3 Å apart, two up and two down. With its spins parallel, the net moment is 3.00 μB per formula unit, which counts the spin outside the spheres too.", "This is the lowest state found from 12 collinear starts. The list's distances and energies, per Np, are from rougher runs with fewer k-points, on the structure relaxed from parallel spins. With the two compared states relaxed and with the full k-points, this state lies 196 meV per Np below parallel spins. The list leaves out further states, from +0.2 up."]}}